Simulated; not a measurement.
{"series": "Guests making the same hops into vacancies of amorphous Ta₂N, in which only the guest changes", "guest": "Hf", "host": "amorphous Ta₂N", "what": "One Hf atom on a site of Ta, hopping into a vacancy of that site's element beside it. A real glass needn't diffuse by vacancies, which can close up, above all when it's warm.", "method": "Plane-wave PAW DFT in our DFT code, in neutral cells at the host's own lattice, with a Gaussian smearing of 0.1 eV and no vibrational terms. r²SCAN relaxed the atoms to about 0.025 eV/Å, and ran climbing-image elastic bands to 0.06, at the one k-point (¼, ¼, ¼) and without the program's default test that a top has only one unstable direction. Its energies are single points with a search for lower electronic states, on a shifted 2×2×2 mesh, with a smooth cutoff centred on 510 eV, and are extrapolated to no smearing. PBEsol and RPBE have the same structures, scaled to the host's volume in that functional, with no relaxation or search of their own, so a very low barrier can come out negative. They start from r²SCAN's state, or for a foreign guest from V to Ni afresh, with a moment on it.", "search": "The learned potential PET-MAD-S 1.6 tried 24 random vacancies, each with up to three of its nearest like atoms. 23 stayed open at both ends of a hop with a barrier, and each took its easiest such hop. r²SCAN ran 12 of them for the host's own atom, and these are among those that it confirmed. So they aren't a fair sample of all its sites, and probably favour that atom over a guest. A guest starts from that atom's band. The potential also relaxed three bowed paths for it, and r²SCAN ran the lowest that went another way, if that was about as low. Other neighbours' hops, and the vacancy's way back round the guest, weren't tried.", "definitions": "The substitution energy is that of exchanging a host atom for the guest, with both elements as reservoirs. It and the binding count from any lower state to which the host relaxed once its atom was put back (host_settled_by_eV). A vacancy's formation energy is against its own element too. The binding is positive where the guest makes the vacancy cheaper to form. The barrier is the path's top over its start. The activation over the host's own atom is the guest's barrier, less that atom's on the same hop and less the binding. An element's reference is its crystal, relaxed in each functional: hexagonal close-packed Hf; body-centred cubic Ta. A rate is (kT/h) exp(−barrier/kT), with that prefactor assumed, for a guest that is already at the start. It ignores the hop back, and so is no rate of diffusion. Neighbours lie within 0.45 Å of the sum of the two covalent radii. Charges and volumes are Bader's, and are null where the program warned of unstable basins at or beside the guest, and for Be, whose charges proved erratic. Moments are Hirshfeld's, and in a host that is otherwise no magnet a small one on the cell alone may be an artefact. atoms_near lists those within 3.6 Å of the guest, by their x, y and z from it in Å. band is at the one k-point, and gives each image's distance of the guest from its start in Å, and its energy in eV. Of the other bands, an unfinished one was usually stopped as too high, so its top is no saddle, and one to no well ends under 0.05 eV below its top. band's_warnings are the program's own codes. estimated_change_at_a_relaxed_volume_eV comes from the pressures and the bulk modulus, and isn't included in any value.", "lab_check": "This sort of host hasn't been checked. In metallic glasses, changes between guests in the main method's mean activation over the host's own atom missed those in measured activation energies of diffusion by 105% of their size.", "known_errors": "Sites differ, and one guest's barriers in one host scatter by a median 60% of their mean. A missed path leaves a barrier too high. Twice as many bowed paths from another seed moved 48 barriers by a mean of 0.000 eV (0.0% of their mean size). Going from the one k-point to the mesh moved 1309 barriers of voids and vacancies by a mean of 0.05 eV (5% of their mean size), and a 3×3×3 mesh then moved 16 voids' barriers by a mean of 0.02 eV (1% of their mean size). VASP's r²SCAN, on the same structures, differed from 23 barriers by a mean of 0.005 eV (0.5% of their mean size). The test of a top's order left 13 voids' barriers unchanged, 12 of them in metallic glasses. Three more, in trial cells of nitrides, gave no comparison, as the repeat found a lower start. No larger cell was tried.", "the_host": {"cells": "3 periodic cells with no surface, chosen from four or five for a low energy and no strong Bragg peak, though so small a cell can be partly ordered or demixed. Learned potentials quenched them from the melt (NEP89, under 1 GPa, at about 600 K/ps; PET-MAD-S 1.6 at about 3000 K/ps), with springs to keep hot anions from pairing. The learned PET-MAD-S 1.6 annealed each briefly and kept whichever of 460 or more local disturbances, swaps of unlike atoms among them, lowered it, and r²SCAN relaxed it to about zero stress. Such a glass can still settle further, and a deposited film can be more porous, less pure or crystalline.", "atoms_in_a_cell": {"N": 36, "Ta": 72}, "in_r²SCAN_without_spin": {"density_g_cm3": 14.87, "one_cell's_rough_bulk_modulus_GPa": 240, "states_at_the_Fermi_level_per_eV_and_atom": 0.42, "mean_Bader_charges_e": {"N": -1.76, "Ta": 0.88}}}, "over_the_hops": {"on_Ta_sites": {"substitution_energy_eV": {"count": 4, "mean": {"r²SCAN": -0.57, "PBEsol": -0.53, "RPBE": -0.48}, "r²SCAN's_range": [-0.99, -0.24], "r²SCAN's_standard_error": 0.19, "methods'_agreement_beyond_0.05_eV": {"on_each_member's_sign": {"agree": 4, "disagree": 0}, "on_each_pair's_order": {"agree": 5, "disagree": 0, "too_close_to_tell": 1}}}, "activation_over_the_host's_own_atom_eV": {"count": 3, "mean": {"r²SCAN": -0.61, "PBEsol": -0.63, "RPBE": -0.65}, "r²SCAN's_range": [-1.05, -0.18], "r²SCAN's_standard_error": 0.25, "methods'_agreement_beyond_0.05_eV": {"on_each_member's_sign": {"agree": 3, "disagree": 0}, "on_each_pair's_order": {"agree": 3, "disagree": 0}}}}}, "hops": [{"hop": 1, "cell": 1, "between_sites_of": "Ta", "substitution_energy_eV": {"r²SCAN": -0.28, "PBEsol": -0.29, "RPBE": -0.2}, "activation_over_the_host's_own_atom_eV": {"r²SCAN": -0.59, "PBEsol": -0.67, "RPBE": -0.63}, "barrier_of_the_host's_own_atom_eV": {"r²SCAN": 0.29, "PBEsol": 0.47, "RPBE": 0.35}, "vacancy's_formation_energy_with_no_guest_eV": {"r²SCAN": 2.66, "PBEsol": 2.77, "RPBE": 2.37}, "in_r²SCAN": {"with_no_vacancy": {"distance_from_the_site_Å": 0.1, "neighbours": {"N": {"count": 4, "shortest_Å": 2.09, "mean_Å": 2.24}, "Ta": {"count": 10, "shortest_Å": 2.79, "mean_Å": 3.1}}, "charge_e": 1.55, "volume_Å³": 13.4, "moment_μB": 0.0}, "at_the_start": {"neighbours": {"N": {"count": 4, "shortest_Å": 2.07, "mean_Å": 2.18}, "Ta": {"count": 9, "shortest_Å": 2.76, "mean_Å": 3.11}}, "charge_e": 1.71, "volume_Å³": 13.9, "moment_μB": 0.0, "atoms_near": "N 0.94 1.27 -1.33; N -1.56 0.46 -1.34; N 0.27 -0.95 1.95; N 1.36 -1.39 -1.32; Ta 1.72 -1.97 0.86; Ta 0.10 -0.28 -2.80; Ta -2.93 -0.23 0.09; Ta -0.92 2.52 -1.33; Ta -1.51 -2.16 1.60; Ta 2.92 0.10 -1.10; Ta -1.50 0.61 2.71; Ta 1.62 0.27 2.94; N -2.89 1.41 1.44; N 0.17 1.71 3.13"}, "at_the_top": {"neighbours": {"N": {"count": 4, "shortest_Å": 2.07, "mean_Å": 2.3}, "Ta": {"count": 9, "shortest_Å": 2.83, "mean_Å": 3.12}}, "charge_e": 1.65, "volume_Å³": 14.6, "moment_μB": 0.0}, "moving_most_across_the_top": "the guest", "at_the_end": {"neighbours": {"N": {"count": 3, "shortest_Å": 2.12, "mean_Å": 2.32}, "Ta": {"count": 11, "shortest_Å": 2.68, "mean_Å": 3.21}}, "charge_e": 1.35, "volume_Å³": 15.1, "moment_μB": 0.0}, "jump_Å": 3.46, "neighbours_left_behind": 10, "other_atoms_that_moved_over_1_Å": [], "band": [[0.0, 0.0], [0.4, 0.14], [0.9, -0.12], [1.4, -0.15], [1.9], [2.2, -0.94], [2.1, -0.91], [2.2, -0.95], [2.6, -0.79], [3.0, -0.85], [3.5, -1.19]], "moved_with_spin": false, "rise_in_the_cell's_pressure_from_start_to_top_GPa": -0.1, "estimated_change_at_a_relaxed_volume_eV": {"barrier": 0.0}}}, {"hop": 2, "cell": 1, "between_sites_of": "Ta", "no_binding": "Beside the vacancy the guest led to an arrangement that is lower for the host's own atom too, and that gain would count as binding.", "doubts": ["Some of these results are doubtful; see the notes after them."], "substitution_energy_eV": {"r²SCAN": -0.77, "PBEsol": -0.66, "RPBE": -0.65}, "barrier_of_the_host's_own_atom_eV": {"r²SCAN": 1.17, "PBEsol": 1.09, "RPBE": 1.15}, "vacancy's_formation_energy_with_no_guest_eV": {"PBEsol": 1.79, "RPBE": 1.34}, "in_r²SCAN": {"with_no_vacancy": {"distance_from_the_site_Å": 0.1, "neighbours": {"N": {"count": 4, "shortest_Å": 2.09, "mean_Å": 2.19}, "Ta": {"count": 13, "shortest_Å": 2.8, "mean_Å": 3.21}}, "charge_e": 1.81, "volume_Å³": 12.0, "moment_μB": 0.0}, "at_the_start": {"neighbours": {"N": {"count": 4, "shortest_Å": 2.07, "mean_Å": 2.18}, "Ta": {"count": 12, "shortest_Å": 2.81, "mean_Å": 3.23}}, "charge_e": 1.79, "volume_Å³": 12.7, "moment_μB": 0.0, "atoms_near": "N 2.04 0.12 -0.36; N -1.52 1.45 -0.23; N -1.66 -1.35 -0.69; N -0.80 -0.16 2.12; Ta -1.61 -1.90 1.30; Ta -0.56 1.88 -2.22; Ta 2.38 -1.80 -0.67; Ta 2.11 1.95 -1.16; Ta -0.28 -2.82 -1.34; Ta 2.72 0.50 1.50; Ta -0.34 3.15 0.28; Ta -2.40 1.25 1.75; Ta -1.97 -0.48 -2.58; Ta 0.18 1.69 2.89"}, "at_the_top": {"neighbours": {"N": {"count": 4, "shortest_Å": 2.12, "mean_Å": 2.28}, "Ta": {"count": 9, "shortest_Å": 2.63, "mean_Å": 3.16}}, "charge_e": 1.5, "volume_Å³": 14.2, "moment_μB": 0.0, "atoms_near": "N 2.03 0.30 0.53; N -1.81 -1.19 0.12; N -1.50 1.54 0.86; N -0.47 -1.25 -2.15; Ta -0.67 2.25 -1.19; Ta -2.35 -0.04 -1.63; Ta -0.48 -2.85 -0.45; Ta -1.41 -1.40 2.17; Ta 2.38 -1.71 0.49; Ta 2.06 2.23 -0.09; N -0.65 0.14 3.24; Ta -0.40 3.27 1.38"}, "moving_most_across_the_top": "the guest", "at_the_end": {"neighbours": {"N": {"count": 3, "shortest_Å": 2.08, "mean_Å": 2.13}, "Ta": {"count": 9, "shortest_Å": 2.73, "mean_Å": 3.04}}, "charge_e": 1.58, "volume_Å³": 13.2, "moment_μB": 0.0}, "jump_Å": 2.62, "neighbours_left_behind": 10, "other_atoms_that_moved_over_1_Å": [], "band": [[0.0, 0.0], [0.3, 0.51], [1.1, 1.29], [1.8, 0.85], [2.2, 0.23], [2.3, 0.19], [2.8, 0.34], [2.9, 0.32], [2.6, 0.38]], "band's_warnings": ["neb_end_point"], "moved_with_spin": false, "rise_in_the_cell's_pressure_from_start_to_top_GPa": -0.48, "estimated_change_at_a_relaxed_volume_eV": {"barrier": -0.02}}, "notes_on_the_results": {"doubts": ["At the start, a host atom lies over 1 Å from its place in the hop of the host's own atom."]}}, {"hop": 3, "cell": 2, "between_sites_of": "Ta", "substitution_energy_eV": {"r²SCAN": -0.24, "PBEsol": -0.25, "RPBE": -0.19}, "activation_over_the_host's_own_atom_eV": {"r²SCAN": -1.05, "PBEsol": -1.11, "RPBE": -0.99}, "barrier_of_the_host's_own_atom_eV": {"r²SCAN": 0.72, "PBEsol": 0.58, "RPBE": 0.71}, "vacancy's_formation_energy_with_no_guest_eV": {"r²SCAN": 1.71, "PBEsol": 1.98, "RPBE": 1.4}, "in_r²SCAN": {"with_no_vacancy": {"distance_from_the_site_Å": 0.0, "neighbours": {"N": {"count": 3, "shortest_Å": 2.18, "mean_Å": 2.35}, "Ta": {"count": 9, "shortest_Å": 2.76, "mean_Å": 2.96}}, "charge_e": 1.06, "volume_Å³": 15.0, "moment_μB": 0.0}, "at_the_start": {"neighbours": {"N": {"count": 2, "shortest_Å": 2.19, "mean_Å": 2.23}, "Ta": {"count": 10, "shortest_Å": 2.96, "mean_Å": 3.25}}, "charge_e": 1.28, "volume_Å³": 17.8, "moment_μB": 0.0, "atoms_near": "N 1.16 -1.34 -1.29; N -0.80 1.93 0.87; Ta -0.59 2.45 -1.55; Ta -0.56 -1.45 2.55; Ta -2.43 -1.87 0.18; Ta 2.67 0.10 -1.66; Ta 0.99 -2.99 0.03; Ta -2.94 0.92 0.81; N -1.93 -1.84 -1.81; Ta -2.63 0.13 -2.09; N -2.58 1.95 -1.03; Ta -0.03 -1.12 -3.21; N 0.15 0.33 3.43; Ta 0.89 2.91 1.65"}, "at_the_top": {"neighbours": {"N": {"count": 4, "shortest_Å": 2.24, "mean_Å": 2.59}, "Ta": {"count": 13, "shortest_Å": 2.94, "mean_Å": 3.41}}, "charge_e": 1.43, "volume_Å³": 16.9, "moment_μB": 0.0, "atoms_near": "N -1.54 1.63 0.10; N -0.59 -0.04 2.45; N 0.39 -1.68 -2.16; N 1.97 2.03 0.26; Ta -1.37 -1.92 1.76; Ta 0.06 2.85 0.78; Ta 1.79 -0.22 -2.52; Ta 1.34 -0.95 2.78; Ta -1.27 1.97 -2.29; Ta 0.26 -3.22 -0.81; Ta 2.81 -1.85 0.22; Ta -2.20 1.47 2.19; Ta 1.51 2.78 -1.65"}, "moving_most_across_the_top": "the guest", "at_the_end": {"neighbours": {"N": {"count": 3, "shortest_Å": 2.23, "mean_Å": 2.29}, "Ta": {"count": 12, "shortest_Å": 2.74, "mean_Å": 3.28}}, "charge_e": 1.54, "volume_Å³": 15.6, "moment_μB": 0.0}, "jump_Å": 1.74, "neighbours_left_behind": 5, "other_atoms_that_moved_over_1_Å": [], "band": [[0.0, 0.0], [0.2, 0.1], [0.5, 0.35], [0.8, 0.58], [1.2], [1.4, 0.52], [1.7, 0.17], [1.7, 0.08]], "moved_with_spin": false, "rise_in_the_cell's_pressure_from_start_to_top_GPa": -1.05, "estimated_change_at_a_relaxed_volume_eV": {"barrier": -0.01}}}, {"hop": 4, "cell": 3, "between_sites_of": "Ta", "substitution_energy_eV": {"r²SCAN": -0.99, "PBEsol": -0.92, "RPBE": -0.89}, "activation_over_the_host's_own_atom_eV": {"r²SCAN": -0.18, "PBEsol": -0.11, "RPBE": -0.33}, "barrier_of_the_host's_own_atom_eV": {"r²SCAN": 0.5, "PBEsol": 0.61, "RPBE": 0.48}, "vacancy's_formation_energy_with_no_guest_eV": {"PBEsol": 2.78, "RPBE": 2.59}, "in_r²SCAN": {"with_no_vacancy": {"distance_from_the_site_Å": 0.0, "neighbours": {"N": {"count": 5, "shortest_Å": 2.18, "mean_Å": 2.19}, "Ta": {"count": 10, "shortest_Å": 2.81, "mean_Å": 3.16}}, "charge_e": 1.88, "volume_Å³": 11.7, "moment_μB": 0.0}, "at_the_start": {"neighbours": {"N": {"count": 5, "shortest_Å": 2.1, "mean_Å": 2.2}, "Ta": {"count": 9, "mean_Å": 3.24}}, "charge_e": 2.05, "volume_Å³": 12.5, "moment_μB": 0.0, "atoms_near": "N -0.80 -1.86 0.58; N -1.74 1.21 0.46; N 2.12 -0.27 -0.57; N -0.70 -0.65 -2.02; N 1.02 2.03 0.19; Ta 2.50 0.86 1.10; Ta 1.56 -1.27 -2.22; Ta -2.23 1.18 -1.69; Ta -2.82 -0.74 1.04; Ta -0.75 -2.69 -1.34; Ta -0.63 3.11 -0.37; Ta -1.45 2.09 2.50"}, "at_the_top": {"neighbours": {"N": {"count": 4, "shortest_Å": 2.09, "mean_Å": 2.44}, "Ta": {"count": 12, "shortest_Å": 2.81, "mean_Å": 3.44}}, "charge_e": 1.66, "volume_Å³": 15.3, "moment_μB": 0.0, "atoms_near": "N -0.46 -1.87 -0.81; N -1.67 1.32 -0.73; N 1.06 2.14 -1.01; Ta 2.62 1.00 -0.21; N 2.15 -0.14 -1.81; Ta -2.96 -0.44 -0.24; Ta -1.41 2.36 1.28; Ta 1.30 1.31 2.58; Ta 2.39 -1.24 1.87; Ta 1.08 -3.18 -0.12; N -0.68 -0.59 -3.47"}, "moving_most_across_the_top": "the guest", "at_the_end": {"neighbours": {"N": {"count": 1, "shortest_Å": 2.13, "mean_Å": 2.13}, "Ta": {"count": 10, "mean_Å": 3.06}}, "charge_e": 1.22, "volume_Å³": 15.9, "moment_μB": 0.0}, "jump_Å": 2.49, "neighbours_left_behind": 9, "other_atoms_that_moved_over_1_Å": [], "band": [[0.0, 0.0], [0.4, 0.32], [0.8, 0.51], [1.3, 0.64], [1.7, 0.43], [2.2, 0.05], [2.5, -0.07]], "moved_with_spin": false, "rise_in_the_cell's_pressure_from_start_to_top_GPa": 0.27, "estimated_change_at_a_relaxed_volume_eV": {"barrier": 0.0}}}], "run_times": ["r²SCAN relaxations and elastic bands in our DFT code, for a hop into a vacancy, 8 runs (107 atoms): 30 to 70 s each on one H200.", "searches for lower electronic states, and single points in r²SCAN, PBEsol and RPBE, in our DFT code, 11 runs (107 to 108 atoms): 47 to 171 s each on one H200.", "a search for paths on the learned potential PET-MAD-S 1.6, 4 runs (107 atoms): 512 to 910 s each on 4 vCPUs (AMD EPYC).", "searches for lower electronic states, and single points in r²SCAN, PBEsol and RPBE, in our DFT code, 4 runs (107 to 108 atoms): 56 to 158 s each on one H100.", "r²SCAN relaxations in our DFT code, of a guest on the host's site, 4 runs (108 atoms): 294 to 359 s each on 8 vCPUs (AMD EPYC).", "r²SCAN relaxation of an element's crystal in our DFT code, 2 runs (1 to 2 atoms): 11 to 15 s each on 8 vCPUs (AMD EPYC).", "PBEsol relaxation of an element's crystal in our DFT code, 2 runs (1 to 2 atoms): 8 to 10 s each on 8 vCPUs (AMD EPYC).", "RPBE relaxation of an element's crystal in our DFT code, 2 runs (1 to 2 atoms): 9 to 11 s each on 8 vCPUs (AMD EPYC)."]}